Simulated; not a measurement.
{"formula": "Hg3Se2Br2", "space_group": "C2/m", "property": "relaxed structure and ground state", "method": {"name": "r²SCANh", "program": "dft", "in_general": "The crystal is relaxed with density functional theory in a plane-wave PAW code, using r²SCANh, a hybrid of r²SCAN with a tenth of exact exchange, with spin. DFT starts from a learned potential's guess (PET-MAD or PET-OMat) where that lies near the starting structure, and from the starting structure too where the guess goes far. A few collinear magnetic orders are tried wherever a moment survives, and the relaxation keeps the starting symmetry unless such an order lowers it. All this is at 0 K, for perfectly ordered crystals, without zero-point energy, spin–orbit coupling, a Hubbard U or long-range dispersion forces. Here r²SCAN relaxes each crystal first and searches its magnetic orders. r²SCANh then relaxes it again on a coarser k-mesh, and its energy is corrected to the usual mesh by the change that r²SCAN shows between the two. That leaves an error of about 2 meV per atom in an insulator, and up to 20 in a metal. Where both functionals give a crystal no moments and a gap of over 0.15 eV, and r²SCAN shows that the coarser mesh displaces its structure, that is corrected in the same way."}, "values": {"volume_Å3_per_atom": 30.16, "density_g_per_cm3": 7.23, "formation_energy_eV_per_atom": -0.492, "band_gap_eV": 2.43, "least_direct_gap_eV": 2.56, "magnetic_order": "none"}, "structure": {"cell": {"a": 17.901, "b": 9.541, "c": 9.888, "beta": 90.63}, "sites": [["Hg", "4e", 0.25, 0.25, 0], ["Hg", "4g", 0, 0.2375, 0], ["Hg", "4i", 0.2315, 0, 0.2833], ["Hg", "4i", 0.4767, 0, 0.728], ["Hg", "8j", 0.1228, 0.2239, 0.7048], ["Se", "8j", 0.0168, 0.2374, 0.2532], ["Se", "8j", 0.237, 0.2615, 0.2536], ["Br", "4i", 0.1225, 0, 0.509], ["Br", "4i", 0.1265, 0, 0.9759], ["Br", "4i", 0.379, 0, 0.4726], ["Br", "4i", 0.3762, 0, 0.0175]], "relaxed_in": "r²SCANh", "starting_structure": "a measured one from the Crystallography Open Database", "before_relaxation": {"space_group": "C2/m", "cell": {"a": 17.529, "b": 9.408, "c": 9.775, "beta": 90.49}, "sites": [["Hg", "4e", 0.25, 0.25, 0], ["Hg", "4g", 0, 0.2354, 0], ["Hg", "4i", 0.227, 0, 0.2855], ["Hg", "4i", 0.4751, 0, 0.7295], ["Hg", "8j", 0.124, 0.2236, 0.7012], ["Se", "8j", 0.0182, 0.2355, 0.2549], ["Se", "8j", 0.2347, 0.264, 0.254], ["Br", "4i", 0.1176, 0, 0.51], ["Br", "4i", 0.1259, 0, 0.9776], ["Br", "4i", 0.3757, 0, 0.4783], ["Br", "4i", 0.3769, 0, 0.025]]}}, "measured": ["Measured at an unlisted temperature: a = 17.529 Å, b = 9.408 Å, c = 9.775 Å and β = 90.49° (Journal of Alloys and Compounds 365, 121, 2004; COD 1532891). The relaxed volume is 4.8% larger. In the measured cell, the relaxed fractional coordinates put every atom within 0.09 Å of its measured place."], "notes_on_the_results": {"notes": ["Relaxed Hg₃Se₂Br₂: space group C2/m, 28 atoms in the primitive cell, 30.16 Å³ per atom, 7.23 g/cm³", "Neighbours: Hg1, Hg2 and Hg4 have 2 Se at 2.52 Å (170 to 180° apart) and 4 Br at 3.06 to 3.62 Å. Hg3 and Hg5 have 2 Se at 2.51 to 2.54 Å (160 to 166° apart), 4 Br at 2.88 to 3.81 Å and 4 Hg at 3.68 to 3.72 Å. Se1 and Se2 have 3 Hg at 2.51 to 2.54 Å. Br1 has 3 Hg (2 at 2.88 and 1 at 2.98 Å). Br2 has 7 Hg at 3.21 to 3.56 Å. Br3 has 5 Hg at 3.06 to 3.27 Å. Br4 has 9 Hg at 3.29 to 3.81 Å.", "Formation energy: −0.492 eV per atom, from bcc Hg (space group Im-3m; r²SCANh puts this form 12 meV per atom lower than α-Hg), trigonal Se (space group P3_121) and solid Br₂ (space group Cmce).", "Magnetism: no moments.", "r²SCAN had relaxed the crystal to 30.21 Å³ per atom.", "Band gap (r²SCANh): 2.43 eV, indirect, from the zone-boundary point k = (1, 0, 0) to Γ. The least direct gap is 2.56 eV, at Γ. On this structure r²SCAN's gap is 1.86 eV, and its least direct gap is 1.97 eV. Here k is in the reciprocal axes of the conventional cell."]}, "run_times": {"this_calculation": ["r²SCAN single point, 2 runs (28 atoms): 27 s (18 k-points, spin-polarised) and 41 s (50 k-points) on 16 vCPUs.", "r²SCAN single point (28 atoms, 9 k-points): 16 s on 4 vCPUs (AMD EPYC).", "r²SCAN relaxation, 2 runs (28 atoms): 28 s (50 k-points, 2 steps) and 47 s (18 k-points, 8 steps) on 16 vCPUs (AMD EPYC).", "r²SCANh relaxation (28 atoms, 9 k-points, 4 steps): 98 s on 32 vCPUs (AMD EPYC).", "r²SCAN single point with band energies, 2 runs (28 atoms, 18 k-points): 21 s (bands at 10 k-points) and 25 s (bands at 51 k-points) on 16 vCPUs (AMD EPYC).", "r²SCANh single point with band energies (28 atoms, 15 k-points, bands at 3 k-points): 2.9 min on 32 vCPUs (Intel Xeon).", "Together these used 3.3 vCPU-hours."]}}